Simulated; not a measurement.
{"formula": "ZnInF5·7H2O", "space_group": "P-1", "property": "Bader charges", "method": {"name": "r²SCAN+rVV10, with Bader's analysis of the density", "program": "our DFT code", "known_error": "In our tests on over 100 crystals, our DFT code's and VASP's mean charges of an element differed by 0.01 e in the median, and by about 0.3 e at most, in perchlorates, where our DFT code's match a calculation with all the electrons."}, "notes": ["A Bader charge is not an oxidation state: in a salt it's usually smaller, and in an alloy it also counts how the atoms share the space.", "Our own script averages the atoms' charges, and gives any maximum of the density on a bond between two like atoms of a non-metal or metalloid to those atoms.", "The remaining notes are on the crystal's structure and ground state.", "In a crystal of molecules, the gap in r²SCAN+rVV10 was typically 35 to 45% narrower than by G₀W₀ in our tests."], "structure": {"cell": {"a": 6.581, "b": 8.89, "c": 8.896, "alpha": 102.99, "beta": 97.83, "gamma": 96.51}, "sites": [["Zn", "1a", 0, 0, 0], ["Zn", "1g", 0, 0.5, 0.5], ["In", "1e", 0.5, 0.5, 0], ["In", "1f", 0.5, 0, 0.5], ["O", "2i", 0.0498, 0.5098, 0.2762], ["O", "2i", 0.0445, 0.819, 0.1205], ["O", "2i", 0.0558, 0.2643, 0.464], ["O", "2i", 0.1305, 0.879, 0.8251], ["O", "2i", 0.2992, 0.1114, 0.0967], ["O", "2i", 0.3109, 0.569, 0.5688], ["O", "2i", 0.3217, 0.2997, 0.8318], ["H", "2i", 0.024, 0.8004, 0.4813], ["H", "2i", 0.0589, 0.5369, 0.8146], ["H", "2i", 0.0475, 0.8244, 0.7221], ["H", "2i", 0.1105, 0.8567, 0.2318], ["H", "2i", 0.1256, 0.7407, 0.07], ["H", "2i", 0.1796, 0.4799, 0.2459], ["H", "2i", 0.2031, 0.2522, 0.4885], ["H", "2i", 0.1838, 0.2625, 0.8556], ["H", "2i", 0.2537, 0.9356, 0.8025], ["H", "2i", 0.3378, 0.2242, 0.1392], ["H", "2i", 0.387, 0.0591, 0.1598], ["H", "2i", 0.3994, 0.5545, 0.6599], ["H", "2i", 0.3876, 0.206, 0.8001], ["H", "2i", 0.3954, 0.6455, 0.5296], ["F", "2i", 0.1876, 0.9175, 0.4171], ["F", "2i", 0.2373, 0.6041, 0.9792], ["F", "2i", 0.3989, 0.4194, 0.1849], ["F", "2i", 0.4429, 0.2242, 0.5089], ["F", "2i", 0.4569, 0.033, 0.7354]], "relaxed_in": "r²SCAN+rVV10", "starting_structure": "a measured one from the Crystallography Open Database"}, "values": {"mean_charges_e": {"Zn": 1.46, "In": 2.18, "O": -1.27, "H": 0.65, "F": -0.78}, "mean_basin_volumes_Å3": {"Zn": 8.7, "In": 11.2, "O": 17.5, "H": 1.6, "F": 16.4}}, "ground_state": {"method": "r²SCAN+rVV10", "program": "our DFT code", "energy_above_hull_meV_per_atom": 0, "magnetic_order": "none"}, "run_times": {"this_property": ["Our DFT code, r²SCAN+rVV10 single point with Bader charges (56 atoms, 96 k-points): 50 s on 16 vCPUs (Intel Xeon)."]}}